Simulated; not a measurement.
{"formula": "RaPdTeO6", "space_group": "P312", "property": "band gap", "method": {"name": "HSE06, without phonons or spin–orbit coupling, but for the values that name the coupling", "program": "dft", "known_error": "We have no test on such crystals, and in our tests on nine compounds of Pd, Pt or Ir without moments, none an oxide, fluoride or chloride, HSE06 missed the measured gap by 0.3 eV on average, either way."}, "notes": ["If this gap lies between the filled and the empty d levels of Pd, excitations within that shell can absorb light far below it.", "The change that spin–orbit coupling makes to the gap is from HSE06 made self-consistent with it.", "The remaining notes are on the crystal's structure and ground state.", "Nearly all the compounds of Ra from which the hull is built are copies of like elements' compounds, so a missing competing phase is likelier than usual."], "values": {"band_gap_eV": 3.28, "gap_type": "direct", "valence_top_at": "K", "conduction_bottom_at": "K", "least_direct_gap_eV": 3.28, "band_gap_with_spin_orbit_eV": 3.21, "least_direct_gap_with_spin_orbit_eV": 3.21}, "structure": {"cell": {"a": 5.234, "c": 6.027}, "sites": [["Ra", "1a", 0, 0, 0], ["Pd", "1d", "1/3", "2/3", 0.5], ["Te", "1f", "2/3", "1/3", 0.5], ["O", "6l", 0.3817, 0.0096, 0.6818]], "relaxed_in": "r²SCAN", "starting_structure": "a guess, made by putting other elements into another crystal's structure, with its cell estimated from like compounds, by learned potentials and a fit to DFT's volumes"}, "ground_state": {"method": "r²SCAN", "program": "dft", "energy_above_hull_meV_per_atom": 0, "band_gap_eV": 1.97, "band_gap_with_spin_orbit_eV": 1.92, "magnetic_order": "none"}, "run_times": {"this_property": ["HSE06 single point with band energies, 2 runs (9 atoms): 13 s (48 k-points, bands at 2 k-points) and 48 s (81 k-points, bands at 4 k-points) on 16 vCPUs.", "HSE06+SOC single point with band energies (9 atoms, 48 k-points, bands at 2 k-points): 4.1 min on 32 vCPUs (Intel Xeon).", "Together these used 2.5 vCPU-hours."]}}